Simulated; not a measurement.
{"formula": "MgS", "space_group": "Fm-3m", "property": "relaxed structure and ground state", "method": {"name": "LAK", "program": "VASP 6.6.1", "in_general": "The crystal is relaxed with density functional theory in VASP, a plane-wave PAW code, using LAK, a meta-GGA functional, with spin. DFT starts from a learned potential's guess (PET-MAD or PET-OMat) where that lies near the starting structure, and from the starting structure too where the guess goes far. A few collinear magnetic orders are tried wherever a moment survives, and the relaxation keeps the starting symmetry unless such an order lowers it. All this is at 0 K, for perfectly ordered crystals, without zero-point energy, spin–orbit coupling, a Hubbard U or long-range dispersion forces. VASP gives the energies, forces and stresses, and our own optimiser moves the atoms and the cell, with the stress corrected for the finite cutoff."}, "values": {"volume_Å3_per_atom": 17.66, "density_g_per_cm3": 2.65, "formation_energy_eV_per_atom": -1.622, "band_gap_eV": 3.71, "least_direct_gap_eV": 5.2, "magnetic_order": "none"}, "structure": {"cell": {"a": 5.208}, "sites": [["Mg", "4a", 0, 0, 0], ["S", "4b", 0.5, 0.5, 0.5]], "relaxed_in": "LAK", "starting_structure": "a measured one from the Crystallography Open Database", "before_relaxation": {"space_group": "Fm-3m", "cell": {"a": 5.203}, "sites": [["Mg", "4a", 0, 0, 0], ["S", "4b", 0.5, 0.5, 0.5]]}}, "measured": ["Measured at an unlisted temperature: a = 5.203 Å (Wyckoff, Crystal Structures, volume 1, 1963; COD 9008672). The relaxed volume is 0.3% larger."], "notes_on_the_results": {"notes": ["Relaxed MgS: space group Fm-3m, 2 atoms in the primitive cell, 17.66 Å³ per atom, 2.65 g/cm³", "Neighbours: Mg has 6 S at 2.60 Å [MgS₆ octahedron]. S has 6 Mg at 2.60 Å. The shortest Mg–Mg distance is 3.68 Å.", "Formation energy: −1.622 eV per atom, from hcp Mg (space group P6_3/mmc) and orthorhombic S₈ (space group Fddd).", "Magnetism: no moments survive from a start with parallel spins.", "Band gap (LAK): 3.71 eV, indirect, from Γ to X. The least direct gap is 5.20 eV, at Γ."]}, "run_times": {"this_calculation": ["VASP, LAK single point, 2 runs (2 atoms): 21 s (5×5×5 k-mesh, spin-polarised, light settings) and 23 s (8×8×8 k-mesh) on 4 vCPUs (AMD EPYC).", "The learned potential PET-OMat, finite-difference Hessian to precondition DFT's relaxation (2 atoms): 9 s on 4 vCPUs (AMD EPYC).", "VASP, LAK relaxation (2 atoms, 5×5×5 k-mesh, 3 steps): 49 s on 4 vCPUs (AMD EPYC).", "VASP, LAK single point with band energies (2 atoms, 6×6×6 k-mesh, bands at 104 k-points): 81 s on 4 vCPUs (AMD EPYC).", "Together these used 12 vCPU-minutes."]}}